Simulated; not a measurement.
{"formula": "Li3Ba2MgBi4", "space_group": "P-4m2", "property": "plasma frequency and Fermi velocity", "method": {"name": "r²SCAN+rVV10", "program": "The DFT code and BoltzTraP2 26.3.1", "known_error": "In our tests on 28 metals, its plasma frequencies missed the measured ones by 13% in the median and were mostly too high, most of all in the magnets Fe and FeSn, at 1.7 and 2.6 times the measured."}, "notes": ["BoltzTraP2 interpolated the bands from 8694 irreducible k-points. The sums over the Fermi surface are at 300 K, without spin–orbit coupling. The plasma frequency is Drude's, unscreened. All electrons are taken to have one mean free path λ, which isn't calculated. Correlations that make electrons heavier are left out."], "caution": "Some of these results are doubtful; see the notes after them.", "structure": {"cell": {"a": 4.884, "c": 11.929}, "sites": [["Li", "1a", 0, 0, 0], ["Li", "2g", 0, 0.5, 0.3707], ["Ba", "2g", 0, 0.5, 0.7432], ["Mg", "1b", 0.5, 0.5, 0], ["Bi", "1c", 0.5, 0.5, 0.5], ["Bi", "1d", 0, 0, 0.5], ["Bi", "2g", 0, 0.5, 0.1387]], "relaxed_in": "r²SCAN+rVV10", "starting_structure": "a calculated one from the Alexandria database"}, "values": {"plasma_frequency_eV": 4.47, "rms_fermi_velocity_1e5_m_per_s": 16.1, "resistivity_times_mean_free_path_1e-16_ohm_m2": 39.5, "lowest_plasma_frequency_eV": 0.15, "highest_plasma_frequency_eV": 5.47, "resistivity_times_mean_free_path_along_best_axis_1e-16_ohm_m2": 26.4, "resistivity_times_mean_free_path_along_worst_axis_1e-16_ohm_m2": null}, "ground_state": {"method": "r²SCAN+rVV10", "program": "dft", "energy_above_hull_meV_per_atom": 0, "magnetic_order": "none"}, "notes_on_the_results": {"notes": ["The plasma frequency is 5.47 eV in the ab plane and 0.15 along c, with a root mean square of 4.47. On their own k-mesh, these sums have 0.084 states per eV and atom at the Fermi level.", "The resistivity times λ is 26.4 × 10⁻¹⁶ Ω m² in the ab plane and 33000 along c, with a harmonic mean of 39.5. A product of over 999 isn't given as a value, since it is only rough, and the k-mesh's noise can make it far too low.", "These figures aren't quite converged: between the two densest k-meshes that were used, the lowest, the middle and the highest plasma frequency differ by 0.05, 0.00 and 0.00 eV.", "A plasma frequency under 0.2 eV may be mostly the k-mesh's noise."]}, "run_times": {"this_property": ["r²SCAN+rVV10 single point with band energies, 17 runs (10 atoms, 192 k-points): from 13 s (bands at 192 k-points) to 2.2 min (bands at 2,173 k-points) on 16 vCPUs, summing to 17 min.", "BoltzTraP2, band interpolation and Boltzmann transport, 5 runs (10 atoms, 2 bands): from 3 s (40 irreducible k-points) to 11 s (1,245 irreducible k-points) on 4 vCPUs (AMD EPYC), summing to 29 s.", "BoltzTraP2, band interpolation and Boltzmann transport, 2 runs (10 atoms, 2 bands): 46 s (3,200 irreducible k-points) and 5.8 min (8,694 irreducible k-points) on 32 vCPUs.", "Together these used 8.1 vCPU-hours."]}}